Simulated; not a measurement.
{"subject": "A step of wet etching: the Si–N bond of Si(NHSiH₃)₂(NH₂)–NHSiH₃, attacked in water by HF with H₃O⁺, with 3 further water molecules", "context": "The cluster is a free molecule that stands for one site of silicon nitride, with no lattice to hold it. The etchant is met in acidified HF. Clusters and etchants are crossed systematically, so this needn't be a workable etch, and one step's rate isn't a film's etch rate.", "cluster_smiles": "N[Si:1](N[SiH3])(N[SiH3])[NH:2][SiH3]", "etchant_smiles": "[FH:3].[OH3+]", "numbered_atoms": "1 is the centre, 2 leaves it, and 3 or an atom like it attacks. Protons on N, O, S and halogens are free to move, so the names are of the starting forms.", "total_charge": 1, "method": {"search": "A learned potential (OrbMol-v2), with a correction for the solvent that we fitted to DFT, searched at random for the complexes, intermediates and saddles, with protons passing directly or by way of the other molecules. It kept only paths on which the named etchant breaks the named bond, though a water may bind the centre too, and which leave the cluster's other bonds whole. So an attack by another of the molecules, on another bond or on a capping group may be faster. Most of that search ran on a quicker network that we taught to copy the potential, which then refined the lowest. All structures are closed shells, so no path by way of radicals, or of the solid's own electrons and holes, was searched.", "structures_and_vibrations": "B3LYP-D4 in PySCF, in a C-PCM continuum of water with SMD's radii (but at least 2 Å for metals), then converged the lowest candidates, followed each saddle downhill to both its ends by relaxations in short steps, and gave the vibrations, by differences of its forces. Its basis is def2-SVP on H to F, and def2-TZVP on heavier atoms without the main groups' f functions, with diffuse functions on N, chalcogens and halogens. Every structure, vibration and energy here is from DFT or beyond. ", "energies": "Final energies are single points by PySCF, in the def2-TZVPD basis with density fitting, in SMD's continuum of water at 25 °C, with SMD18's radii for Br and I and at least 2 Å for each metal. Elements past Kr have def2's scalar-relativistic core potentials, and there is no other relativity, no spin–orbit coupling and no counterpoise correction. The second continuum is C-PCM, with 1.2 times the van der Waals radii (1.32 Å for H, and at least 2.4 Å for metals) and no surface tensions. The values in a vacuum are on the same structures. There most ions with two or more negative charges don't bind their last electrons, which only the basis holds in. CCSD(T) is a composite estimate of its basis limit in a vacuum, with ωB97M-V's solvation energy added: Hartree–Fock in quadruple zeta, MP2's correlation extrapolated from triple and quadruple zeta (both by PySCF), and Psi4's DLPNO-CCSD(T) less its local MP2 in triple zeta, with its normal cut-offs, but for a tight one on pairs and looser ones on triples. The bases are jun-cc-pV(n+d)Z for H, B to F and Al to Cl, cc-pwCVnZ for the d block, and aug-cc-pwCVnZ less its highest diffuse shell for the heavier p block, with core potentials from Cu on. The d block's outer cores and the heavier p block's d shells are correlated, and other cores are frozen. On 14 small reactions of ours, the local approximation was 0.014 eV (0.6% of their mean size) from canonical CCSD(T) on average, and at most 0.04 eV (3%), and bound every complex a little too weakly.", "charges_and_bond_orders": "Charges, Wiberg's bond orders (both in intrinsic atomic orbitals) and frontier levels are ωB97M-V's in SMD. Atoms are numbered by their lines in that point's own structure, and angles are in degrees.", "free_energies": "A free energy adds to each method's energy the zero-point and thermal terms of a rigid rotor and harmonic oscillator, with Grimme's free-rotor entropy for soft modes, at 1 mol/L. Each state is the lowest arrangement that was found for it, with no symmetry number or entropy of conformers, so values are for one bond. Changes of conformer and of hydrogen bonds, the moves of protons away from an intermediate's centre or within the reactants' and products' complexes, and a metal's uptake of water are all taken to be fast.", "barriers_and_rates": "The barrier is the largest rise in free energy along the path, from the separate reactants, their complex, or any intermediate that is reached before that rise's top. B3LYP-D4, with estimated thermal terms, judges which minima off the path are so reached. But where such a minimum seemed deep enough to raise the barrier, and its way in lay within about 30 kJ/mol of that top, ωB97M-V at 25 °C settles it for all methods. Every method's barrier is along the path that is lowest by ωB97M-V, which needn't be its own lowest. Rates are Eyring's, with no tunnelling or recrossing. The continuum is that of pure water at 25 °C at every temperature, which is a rough stand-in for a hot or concentrated bath, and its own entropy is counted in the energy. Bringing molecules together costs a gas's entropy here, so a barrier from the separate reactants probably grows too fast with temperature, by roughly 15 kJ/mol in 100 K, and these rates give no reliable activation energy."}, "known_errors": "These calculations missed their check against measurements, in every method. On 31 measured rates of molecules in water, ωB97M-V's barriers are 13 kJ/mol (17%) off on average, which is over a hundredfold in rate. It orders 49 of 53 clearly different pairs of molecules' rates rightly, but its differences are about as far off as the measured ones are large. Against 19 etch rates of Si, Ge and their compounds, each taken as one site's barrier, it's 27 kJ/mol (30%) off, and orders only 16 of 21 clear pairs rightly, so it doesn't predict selectivities. Its 22 activation energies are 30 kJ/mol (51%) too low on average. No molecule tested an oxidation, fluoride's attack on Si, or any bond of Si or Ge but Si–O, and nothing tested HfO₂, ZrO₂, a low-k film or any III–V compound but AlN. For Si–N bonds, ωB97M-V's barriers are 38 kJ/mol (40%) too low on average against six etch rates of silicon nitride, and they wrongly make it faster than silica in dilute HF. In our own tests, three new searches in place of the one, with an earlier and less thorough way of following them up, moved 102 barriers by 4 kJ/mol (6%) on average, 13 of them by over 10, and by at most 26. Converging and vibrating the structures again in a triple-zeta basis on every atom moved 21 smaller cases' barriers by 1.2 kJ/mol (1.4%) on average, and by at most 4. The forces leave out the grid's response. Adding it, on a finer grid, moved 34 structures' free energies by 0.3 kJ/mol on average (0.4% of a typical barrier), and by at most 3.", "separate_reactants": {"about": "The zero of every level is the cluster alone at 1 mol/L, and the etchant together with its waters at 1 mol/L, each in the continuum. That leaves out the coming together of HF and H₃O⁺ from a dilute bath, whose free energy is +21 kJ/mol by ωB97M-V at 1 mol/L, from three waters round each.", "cluster": {"centre": "Si2", "centre's_charge": 1.76, "centre's_neighbours": [{"atoms": "Si2–N7", "group": "NH(Si), which leaves", "length_ang": 1.724, "bond_order": 0.75, "charge": -1.2, "hydrogen_bonds_accepted": 0}, {"atoms": "Si2–N1", "group": "NH₂", "length_ang": 1.716, "bond_order": 0.82, "charge": -1.05, "hydrogen_bonds_accepted": 0, "angle_from_the_leaving_atom": 110}, {"atoms": "Si2–N3", "group": "NH(Si)", "length_ang": 1.729, "bond_order": 0.73, "charge": -1.2, "hydrogen_bonds_accepted": 0, "angle_from_the_leaving_atom": 106}, {"atoms": "Si2–N5", "group": "NH(Si)", "length_ang": 1.72, "bond_order": 0.76, "charge": -1.19, "hydrogen_bonds_accepted": 0, "angle_from_the_leaving_atom": 109}], "highest_filled_eV": -9.426, "lowest_empty_eV": 0.859}, "etchant_with_its_waters": {"molecules": "HF + H₃O⁺ + 3 H₂O", "highest_filled_eV": -12.274, "imaginary_modes_counted_as_real_per_cm": ["30i"]}}, "mechanism": "associative: the centre takes a new group, and the bond breaks afterwards", "lowest_path_found": [{"point": "the reactants' complex", "molecules": "Si₄H₁₅N₄⁺ + HF + 4 H₂O", "free_energy_at_25_C_kJ_per_mol": {"ωB97M-V": -27.4, "PBE0-D3(BJ)": -29.5, "r²SCAN-D4": -24.5, "LC-ωPBE-D3(BJ)": -27.1, "ωB97M-V in C-PCM": -39.1}, "energy_without_thermal_terms_by_ωB97M-V_kJ_per_mol": -92.6, "centre": "Si2", "centre's_charge": 1.78, "centre's_neighbours": [{"atoms": "Si2–N7", "group": "NH(Si), which leaves", "length_ang": 1.699, "bond_order": 0.82, "charge": -1.19, "hydrogen_bonds_accepted": 0}, {"atoms": "Si2–N1", "group": "NH₃", "length_ang": 1.834, "bond_order": 0.56, "charge": -0.8, "hydrogen_bonds_accepted": 0, "angle_from_the_leaving_atom": 107}, {"atoms": "Si2–N3", "group": "NH(Si)", "length_ang": 1.698, "bond_order": 0.82, "charge": -1.19, "hydrogen_bonds_accepted": 0, "angle_from_the_leaving_atom": 111}, {"atoms": "Si2–N5", "group": "NH(Si)", "length_ang": 1.693, "bond_order": 0.83, "charge": -1.2, "hydrogen_bonds_accepted": 0, "angle_from_the_leaving_atom": 112}]}, {"point": "saddle 1", "what": "Between the two ends of its descents, Si2–F9 forms, H29 moves from O11 to O10, H31 moves from O10 to O12 and H32 moves from F9 to O11.", "unstable_mode_per_cm": "126i", "that_mode_mostly_changes": ["Si2–F9", "O11–H32", "F9–H32"], "free_energy_at_25_C_kJ_per_mol": {"ωB97M-V": -8.0, "PBE0-D3(BJ)": -0.9, "r²SCAN-D4": -5.1, "LC-ωPBE-D3(BJ)": -4.9, "ωB97M-V in C-PCM": -8.2}, "energy_without_thermal_terms_by_ωB97M-V_kJ_per_mol": -83.6, "centre": "Si2", "centre's_charge": 1.75, "centre's_neighbours": [{"atoms": "Si2–N7", "group": "NH(Si), which leaves", "length_ang": 1.703, "bond_order": 0.8, "charge": -1.18, "hydrogen_bonds_accepted": 0}, {"atoms": "Si2–N1", "group": "NH₃", "length_ang": 1.877, "bond_order": 0.53, "charge": -0.77, "hydrogen_bonds_accepted": 0, "angle_from_the_leaving_atom": 101}, {"atoms": "Si2–N3", "group": "NH(Si)", "length_ang": 1.722, "bond_order": 0.8, "charge": -1.16, "hydrogen_bonds_accepted": 1, "angle_from_the_leaving_atom": 115}, {"atoms": "Si2–N5", "group": "NH(Si)", "length_ang": 1.703, "bond_order": 0.83, "charge": -1.17, "hydrogen_bonds_accepted": 0, "angle_from_the_leaving_atom": 114}, {"atoms": "Si2–F9", "group": "F", "length_ang": 2.445, "bond_order": 0.1, "charge": -0.55, "hydrogen_bonds_accepted": 1, "angle_from_the_leaving_atom": 84}], "other_changing_bonds": [{"atoms": "F9–H32", "length_ang": 1.135, "bond_order": 0.41}, {"atoms": "O11–H32", "length_ang": 1.213, "bond_order": 0.41}]}, {"point": "intermediate 1", "what": "an adduct", "molecules": "Si₄H₁₅N₄F + H₃O⁺ + 3 H₂O", "free_energy_at_25_C_kJ_per_mol": {"ωB97M-V": -55.9, "PBE0-D3(BJ)": -49.0, "r²SCAN-D4": -55.9, "LC-ωPBE-D3(BJ)": -52.6, "ωB97M-V in C-PCM": -51.9}, "energy_without_thermal_terms_by_ωB97M-V_kJ_per_mol": -140.3, "centre": "Si2", "centre's_charge": 1.75, "centre's_neighbours": [{"atoms": "Si2–N7", "group": "NH(Si), which leaves", "length_ang": 1.734, "bond_order": 0.76, "charge": -1.18, "hydrogen_bonds_accepted": 0}, {"atoms": "Si2–N1", "group": "NH₃", "length_ang": 1.997, "bond_order": 0.43, "charge": -0.77, "hydrogen_bonds_accepted": 0, "angle_from_the_leaving_atom": 90}, {"atoms": "Si2–N3", "group": "NH(Si)", "length_ang": 1.763, "bond_order": 0.7, "charge": -1.16, "hydrogen_bonds_accepted": 1, "angle_from_the_leaving_atom": 119}, {"atoms": "Si2–N5", "group": "NH(Si)", "length_ang": 1.735, "bond_order": 0.76, "charge": -1.18, "hydrogen_bonds_accepted": 0, "angle_from_the_leaving_atom": 122}, {"atoms": "Si2–F9", "group": "F", "length_ang": 1.762, "bond_order": 0.42, "charge": -0.59, "hydrogen_bonds_accepted": 1, "angle_from_the_leaving_atom": 91}]}, {"point": "saddle 2", "what": "Between the two ends of its descents, H34 moves from O12 to N7.", "unstable_mode_per_cm": "878i", "that_mode_mostly_changes": ["N7–H34", "O12–H34"], "free_energy_at_25_C_kJ_per_mol": {"ωB97M-V": -57.6, "PBE0-D3(BJ)": -53.7, "r²SCAN-D4": -60.8, "LC-ωPBE-D3(BJ)": -57.3, "ωB97M-V in C-PCM": -58.9}, "energy_without_thermal_terms_by_ωB97M-V_kJ_per_mol": -129.0, "note": "By ωB97M-V, with the thermal terms, it lies under a neighbouring minimum, and so is no barrier from that side.", "centre": "Si2", "centre's_charge": 1.75, "centre's_neighbours": [{"atoms": "Si2–N7", "group": "NH(Si), which leaves", "length_ang": 1.809, "bond_order": 0.62, "charge": -1.07, "hydrogen_bonds_accepted": 1}, {"atoms": "Si2–N1", "group": "NH₃", "length_ang": 1.986, "bond_order": 0.45, "charge": -0.77, "hydrogen_bonds_accepted": 0, "angle_from_the_leaving_atom": 90}, {"atoms": "Si2–N3", "group": "NH(Si)", "length_ang": 1.725, "bond_order": 0.79, "charge": -1.17, "hydrogen_bonds_accepted": 0, "angle_from_the_leaving_atom": 117}, {"atoms": "Si2–N5", "group": "NH(Si)", "length_ang": 1.725, "bond_order": 0.79, "charge": -1.17, "hydrogen_bonds_accepted": 0, "angle_from_the_leaving_atom": 119}, {"atoms": "Si2–F9", "group": "F", "length_ang": 1.749, "bond_order": 0.43, "charge": -0.59, "hydrogen_bonds_accepted": 1, "angle_from_the_leaving_atom": 88}], "other_changing_bonds": [{"atoms": "N7–H34", "length_ang": 1.343, "bond_order": 0.38}, {"atoms": "O12–H34", "length_ang": 1.182, "bond_order": 0.46}]}, {"point": "intermediate 2", "what": "an adduct", "molecules": "Si₄H₁₆N₄F⁺ + 4 H₂O", "free_energy_at_25_C_kJ_per_mol": {"ωB97M-V": -80.4, "PBE0-D3(BJ)": -70.2, "r²SCAN-D4": -72.5, "LC-ωPBE-D3(BJ)": -75.6, "ωB97M-V in C-PCM": -87.1}, "energy_without_thermal_terms_by_ωB97M-V_kJ_per_mol": -163.0, "note": "It's the same molecule as intermediate 3, but for its conformer and any protons away from the centre, with a like group named as the one that leaves. So no saddle need be crossed between them.", "centre": "Si2", "centre's_charge": 1.76, "centre's_neighbours": [{"atoms": "Si2–N7", "group": "NH₂(Si), which leaves", "length_ang": 1.865, "bond_order": 0.53, "charge": -0.96, "hydrogen_bonds_accepted": 0}, {"atoms": "Si2–N1", "group": "NH₃", "length_ang": 1.962, "bond_order": 0.47, "charge": -0.77, "hydrogen_bonds_accepted": 0, "angle_from_the_leaving_atom": 88}, {"atoms": "Si2–N3", "group": "NH(Si)", "length_ang": 1.719, "bond_order": 0.81, "charge": -1.17, "hydrogen_bonds_accepted": 0, "angle_from_the_leaving_atom": 115}, {"atoms": "Si2–N5", "group": "NH(Si)", "length_ang": 1.719, "bond_order": 0.81, "charge": -1.17, "hydrogen_bonds_accepted": 0, "angle_from_the_leaving_atom": 115}, {"atoms": "Si2–F9", "group": "F", "length_ang": 1.729, "bond_order": 0.45, "charge": -0.6, "hydrogen_bonds_accepted": 0, "angle_from_the_leaving_atom": 88}]}, {"point": "saddle 3", "what": "Between the two ends of its descents, Si2–N7 breaks.", "unstable_mode_per_cm": "156i", "that_mode_mostly_changes": ["Si2–N7"], "free_energy_at_25_C_kJ_per_mol": {"ωB97M-V": -49.4, "PBE0-D3(BJ)": -37.6, "r²SCAN-D4": -39.5, "LC-ωPBE-D3(BJ)": -41.0, "ωB97M-V in C-PCM": -56.0}, "energy_without_thermal_terms_by_ωB97M-V_kJ_per_mol": -122.4, "centre": "Si2", "centre's_charge": 1.83, "centre's_neighbours": [{"atoms": "Si2–N7", "group": "NH₂(Si), which leaves", "length_ang": 2.492, "bond_order": 0.19, "charge": -0.98, "hydrogen_bonds_accepted": 0}, {"atoms": "Si2–N1", "group": "NH₃", "length_ang": 1.861, "bond_order": 0.54, "charge": -0.79, "hydrogen_bonds_accepted": 0, "angle_from_the_leaving_atom": 169}, {"atoms": "Si2–N3", "group": "NH(Si)", "length_ang": 1.697, "bond_order": 0.85, "charge": -1.17, "hydrogen_bonds_accepted": 0, "angle_from_the_leaving_atom": 83}, {"atoms": "Si2–N5", "group": "NH(Si)", "length_ang": 1.696, "bond_order": 0.79, "charge": -1.21, "hydrogen_bonds_accepted": 0, "angle_from_the_leaving_atom": 87}, {"atoms": "Si2–F9", "group": "F", "length_ang": 1.621, "bond_order": 0.62, "charge": -0.57, "hydrogen_bonds_accepted": 0, "angle_from_the_leaving_atom": 77}]}, {"point": "the products' complex", "molecules": "Si₃H₁₂N₃OF + SiH₆N⁺ + 3 H₂O", "free_energy_at_25_C_kJ_per_mol": {"ωB97M-V": -108.0, "PBE0-D3(BJ)": -96.3, "r²SCAN-D4": -104.7, "LC-ωPBE-D3(BJ)": -103.1, "ωB97M-V in C-PCM": -109.3}, "energy_without_thermal_terms_by_ωB97M-V_kJ_per_mol": -199.4, "centre": "Si2", "centre's_charge": 1.78, "centre's_neighbours": [{"atoms": "Si2–N7", "group": "NH₃(Si), which leaves", "length_ang": 3.568, "bond_order": 0, "charge": -0.78, "hydrogen_bonds_accepted": 0}, {"atoms": "Si2–N1", "group": "NH₃", "length_ang": 1.952, "bond_order": 0.46, "charge": -0.77, "hydrogen_bonds_accepted": 0}, {"atoms": "Si2–N3", "group": "NH(Si)", "length_ang": 1.724, "bond_order": 0.79, "charge": -1.18, "hydrogen_bonds_accepted": 0}, {"atoms": "Si2–N5", "group": "NH(Si)", "length_ang": 1.752, "bond_order": 0.72, "charge": -1.17, "hydrogen_bonds_accepted": 1}, {"atoms": "Si2–F9", "group": "F", "length_ang": 1.755, "bond_order": 0.44, "charge": -0.6, "hydrogen_bonds_accepted": 1}, {"atoms": "Si2–O10", "group": "OH", "length_ang": 1.689, "bond_order": 0.67, "charge": -0.86, "hydrogen_bonds_accepted": 1}]}], "barrier": {"at_25_C_kJ_per_mol": {"ωB97M-V": 31.0, "PBE0-D3(BJ)": 32.6, "r²SCAN-D4": 33.1, "LC-ωPBE-D3(BJ)": 34.6, "ωB97M-V in C-PCM": 31.1}, "range_over_the_methods_kJ_per_mol": 3.6, "that_range_as_percent_of_ωB97M-V's_barrier": 12, "by_ωB97M-V_it_runs": "from intermediate 2 to saddle 3", "its_parts_by_ωB97M-V_kJ_per_mol": {"energy_in_a_vacuum": 9.3, "the_continuum": 31.3, "zero_point_energy": -7.0, "thermal_enthalpy": 1.4, "minus_T_times_entropy": -4.1}, "the_same_rise_by_the_structures'_B3LYP-D4_kJ_per_mol": 32.2}, "rates": [{"celsius": 25, "barrier_by_ωB97M-V_kJ_per_mol": 31.0, "log10_of_the_rate_per_second_with_1_mol_per_L_of_etchant_with_its_parts_together": {"ωB97M-V": 7.4, "PBE0-D3(BJ)": 7.1, "r²SCAN-D4": 7.0, "LC-ωPBE-D3(BJ)": 6.7, "ωB97M-V in C-PCM": 7.4}}, {"celsius": 80, "barrier_by_ωB97M-V_kJ_per_mol": 30.6, "log10_of_the_rate_per_second_with_1_mol_per_L_of_etchant_with_its_parts_together": {"ωB97M-V": 8.3, "PBE0-D3(BJ)": 8.1, "r²SCAN-D4": 8.0, "LC-ωPBE-D3(BJ)": 7.8, "ωB97M-V in C-PCM": 8.0}}], "other_minima": [{"point": "intermediate 3", "what": "an adduct", "molecules": "Si₄H₁₆N₄F⁺ + 4 H₂O", "free_energy_at_25_C_kJ_per_mol": {"ωB97M-V": -78.4, "PBE0-D3(BJ)": -68.2, "r²SCAN-D4": -70.4, "LC-ωPBE-D3(BJ)": -73.1, "ωB97M-V in C-PCM": -84.6}, "energy_without_thermal_terms_by_ωB97M-V_kJ_per_mol": -161.1, "note": "It's the same molecule as intermediate 2, but for its conformer and any protons away from the centre, with a like group named as the one that leaves. So no saddle need be crossed between them.", "centre": "Si2", "centre's_charge": 1.76, "centre's_neighbours": [{"atoms": "Si2–N7", "group": "NH(Si), which leaves", "length_ang": 1.719, "bond_order": 0.81, "charge": -1.17, "hydrogen_bonds_accepted": 0}, {"atoms": "Si2–N1", "group": "NH₃", "length_ang": 1.966, "bond_order": 0.47, "charge": -0.77, "hydrogen_bonds_accepted": 0, "angle_from_the_leaving_atom": 91}, {"atoms": "Si2–N3", "group": "NH(Si)", "length_ang": 1.718, "bond_order": 0.81, "charge": -1.17, "hydrogen_bonds_accepted": 0, "angle_from_the_leaving_atom": 130}, {"atoms": "Si2–N5", "group": "NH₂(Si)", "length_ang": 1.862, "bond_order": 0.53, "charge": -0.96, "hydrogen_bonds_accepted": 0, "angle_from_the_leaving_atom": 114}, {"atoms": "Si2–F9", "group": "F", "length_ang": 1.729, "bond_order": 0.45, "charge": -0.6, "hydrogen_bonds_accepted": 0, "angle_from_the_leaving_atom": 91}]}], "net_reaction": {"about": "That bond's reaction with the neutral reagent, between separate molecules in the continuum with no explicit water, each at 1 mol/L but for water, which is pure. Against eight measured equilibria, ωB97M-V's net reactions are 28 kJ/mol (109%) too favourable for the four in which HF replaces a borate's OH, and 6 (47%) off on average for the rest. Against the NBS tables (Wagman et al., J. Phys. Chem. Ref. Data 11, Suppl. 2, 1982), ωB97M-V in SMD hydrates a lone HF 14 kJ/mol (43%) too weakly, and a water 4 kJ/mol (16%) too strongly, which by itself makes the side with HF too high.", "smiles": "F + N[Si](N[SiH3])(N[SiH3])N[SiH3] >> N[SiH3] + N[Si](F)(N[SiH3])N[SiH3]", "free_energy_at_25_C_kJ_per_mol": {"ωB97M-V": -82.4, "PBE0-D3(BJ)": -76.0, "r²SCAN-D4": -86.7, "LC-ωPBE-D3(BJ)": -74.7, "CCSD(T)": -81.3, "ωB97M-V in C-PCM": -83.8}, "energy_without_thermal_terms_by_ωB97M-V_kJ_per_mol": -71.7}, "other_saddles_or_held_points": {"about": "These are the structures' own B3LYP-D4 energies, with no thermal terms, above the reactants' complex. None is on the paths above.", "list": [{"between": ["intermediate 3", "intermediate 1"], "is_a_saddle": true, "energy_kJ_per_mol": -11.6, "changing_bonds_ang": ["N–H 1.35", "O–H 1.17"]}, {"between": ["the reactants' complex", "intermediate 2"], "is_a_saddle": true, "energy_kJ_per_mol": 40.6, "changing_bonds_ang": ["Si–F 2.49"]}]}, "starts_in_the_search": 10100, "series": ["Si(NH₂)–NHSiH₃, with NH₂ or NHSiH₃ on the centre, in which what changes is the number of NHSiH₃ groups on the centre", "Si(NHSiH₃)₂(NH₂)–NHSiH₃ with each etchant"], "structures_ang": {"the separate cluster": ["N -1.683 1.967 0.838", "Si -0.598 0.756 0.290", "N 0.693 1.296 -0.725", "Si 1.184 0.576 -2.216", "N 0.126 0.011 1.661", "Si 1.791 -0.418 1.836", "N -1.451 -0.433 -0.621", "Si -1.485 -2.130 -0.303", "H -1.323 2.717 1.427", "H -2.371 2.342 0.186", "H 1.184 2.150 -0.459", "H 2.419 1.266 -2.667", "H 1.474 -0.873 -2.068", "H 0.166 0.707 -3.294", "H -0.473 -0.176 2.466", "H 2.691 0.764 1.925", "H 2.274 -1.250 0.705", "H 1.926 -1.196 3.094", "H -2.026 -0.116 -1.403", "H -2.265 -2.776 -1.390", "H -2.129 -2.464 0.996", "H -0.123 -2.722 -0.276"], "the reactants' complex": ["N -0.938 0.735 -0.926", "Si -0.768 0.627 0.897", "N -1.259 2.122 1.535", "Si -2.352 2.373 2.865", "N 0.861 0.281 1.200", "Si 1.913 1.090 2.315", "N -1.782 -0.634 1.416", "Si -1.299 -2.013 2.360", "F 1.317 2.108 -1.919", "O 1.903 -1.732 -0.704", "O 2.437 0.117 -2.616", "O 0.756 -1.058 -4.467", "O -0.441 -1.809 -2.092", "H -0.807 -0.200 -1.378", "H -0.222 1.366 -1.340", "H -0.847 2.969 1.139", "H -1.943 1.582 4.052", "H -3.743 1.985 2.521", "H -2.317 3.818 3.195", "H 1.299 -0.462 0.638", "H 2.267 2.464 1.872", "H 3.155 0.288 2.417", "H 1.283 1.201 3.654", "H -0.121 -1.646 -3.010", "H -0.366 -2.898 1.618", "H -0.627 -1.596 3.615", "H -2.531 -2.770 2.686", "H -2.769 -0.603 1.153", "H 2.364 -0.554 -1.886", "H -1.860 1.080 -1.220", "H 2.408 -2.554 -0.623", "H 1.821 1.238 -2.223", "H 1.901 -0.267 -3.352", "H 1.141 -1.731 -5.052", "H 1.046 -1.974 -1.129", "H 0.258 -0.466 -5.053", "H -1.139 -2.478 -2.158"], "saddle 1": ["N -1.307 1.567 1.632", "Si -0.943 0.139 0.469", "N -0.112 -0.870 1.590", "Si 0.125 -2.605 1.587", "N -2.524 -0.210 -0.060", "Si -3.147 -1.232 -1.319", "N 0.038 0.903 -0.695", "Si -0.384 1.669 -2.186", "F -0.522 -1.862 -0.871", "O 3.320 -0.350 -1.071", "O 1.427 -1.765 -2.176", "O 2.635 0.272 1.482", "O 1.338 2.709 2.051", "H -0.415 2.020 1.921", "H -1.820 1.314 2.485", "H -0.145 -0.515 2.549", "H -1.089 -3.388 1.265", "H 1.257 -3.032 0.736", "H 0.493 -2.916 2.996", "H -3.262 0.278 0.451", "H -4.572 -0.832 -1.467", "H -3.131 -2.680 -1.002", "H -2.473 -1.006 -2.618", "H 1.457 3.419 1.400", "H 0.522 2.823 -2.414", "H -1.786 2.141 -2.105", "H -0.260 0.765 -3.361", "H 1.042 0.802 -0.539", "H 2.141 -1.186 -1.745", "H -1.856 2.299 1.164", "H 3.111 -0.067 -0.140", "H 0.415 -1.786 -1.508", "H 1.229 -1.367 -3.040", "H 1.792 -0.226 1.537", "H 3.493 0.470 -1.558", "H 2.345 1.195 1.656", "H 1.567 3.114 2.903"], "intermediate 1": ["N -2.072 1.379 2.334", "Si -1.394 0.486 0.681", "N -0.100 -0.262 1.617", "Si 0.470 -1.889 1.351", "N -2.907 -0.342 0.496", "Si -3.396 -1.338 -0.827", "N -1.114 2.038 -0.040", "Si -0.628 2.401 -1.657", "F -0.797 -0.317 -0.769", "O 3.192 0.092 -1.115", "O 1.248 -0.934 -2.440", "O 2.190 1.262 0.914", "O 4.515 -1.887 -0.090", "H -2.891 1.968 2.146", "H -1.373 1.990 2.771", "H -0.094 -0.034 2.612", "H 1.468 -1.955 0.260", "H 1.123 -2.330 2.610", "H -0.624 -2.839 1.029", "H -3.632 -0.190 1.195", "H -4.807 -1.732 -0.570", "H -2.598 -2.583 -0.967", "H -3.354 -0.638 -2.138", "H 5.086 -2.356 -0.721", "H -0.710 3.877 -1.812", "H -1.503 1.780 -2.685", "H 0.766 1.991 -1.961", "H -1.330 2.866 0.513", "H 2.423 -0.302 -1.672", "H -2.358 0.706 3.053", "H 3.727 -0.688 -0.739", "H 0.461 -0.742 -1.886", "H 1.090 -0.472 -3.278", "H 1.354 0.780 1.160", "H 2.776 0.592 -0.310", "H 1.916 2.173 0.723", "H 3.877 -2.553 0.214"], "saddle 2": ["N -1.835 1.288 2.093", "Si -1.280 0.088 0.612", "N -0.763 -1.099 1.751", "Si -0.135 -2.680 1.431", "N -2.861 0.166 -0.074", "Si -3.455 -0.751 -1.418", "N -0.053 1.314 0.097", "Si 0.117 1.735 -1.627", "F -0.753 -0.920 -0.717", "O 3.241 -1.188 -0.877", "O 1.124 -2.193 -2.275", "O 2.224 0.514 0.836", "O 3.748 2.690 0.681", "H -1.066 1.516 2.734", "H -2.571 0.863 2.669", "H -0.883 -0.900 2.742", "H -1.049 -3.512 0.608", "H 1.184 -2.659 0.753", "H 0.037 -3.345 2.750", "H -3.569 0.731 0.392", "H -4.900 -0.428 -1.547", "H -3.327 -2.217 -1.220", "H -2.793 -0.414 -2.703", "H 3.761 3.214 1.497", "H 0.707 3.093 -1.663", "H -1.192 1.738 -2.311", "H 1.034 0.776 -2.274", "H -0.111 2.183 0.635", "H 2.509 -1.587 -1.413", "H -2.212 2.184 1.764", "H 3.666 -1.936 -0.429", "H 0.397 -1.748 -1.795", "H 1.089 -1.830 -3.173", "H 1.149 0.856 0.484", "H 2.608 -0.161 0.186", "H 2.813 1.323 0.798", "H 3.401 3.294 0.005"], "intermediate 2": ["N -0.896 0.357 1.522", "Si -0.875 -0.753 -0.096", "N -2.561 -0.513 -0.327", "Si -3.564 -1.244 -1.539", "N -0.053 -2.006 0.747", "Si 0.560 -3.480 0.073", "N 0.233 0.526 -0.881", "Si 0.337 0.597 -2.690", "F -0.782 -1.661 -1.564", "O 2.924 -0.096 -0.052", "O 1.606 3.418 1.868", "O -0.491 3.058 0.166", "O 1.880 0.730 2.351", "H 0.050 0.480 1.928", "H -1.478 -0.066 2.252", "H -3.072 0.042 0.358", "H -3.235 -0.801 -2.916", "H -3.509 -2.728 -1.515", "H -4.959 -0.827 -1.239", "H 0.136 -1.886 1.740", "H 1.202 -4.221 1.190", "H 1.586 -3.250 -0.976", "H -0.499 -4.345 -0.507", "H -0.008 1.486 -0.532", "H 1.032 1.872 -2.978", "H -1.029 0.622 -3.237", "H 1.141 -0.541 -3.164", "H 1.202 0.354 -0.531", "H 3.657 0.428 -0.412", "H -1.267 1.299 1.357", "H 3.168 -1.022 -0.212", "H 1.750 2.477 2.134", "H 1.396 3.887 2.690", "H -0.528 3.770 -0.490", "H 0.257 3.292 0.774", "H 2.362 0.364 1.573", "H 2.329 0.382 3.135"], "saddle 3": ["N 0.872 1.555 -0.591", "Si 0.419 -0.202 -1.006", "N 1.969 -0.874 -1.161", "Si 3.596 -0.302 -0.899", "N -0.520 -0.617 0.344", "Si -0.121 -1.712 1.623", "N -0.295 -2.367 -2.012", "Si -2.014 -2.657 -1.756", "F -0.436 0.263 -2.303", "O -0.316 2.118 2.872", "O -1.516 2.757 0.464", "O 2.197 1.597 1.919", "O -3.255 0.670 0.243", "H 0.011 2.092 -0.361", "H 1.464 1.623 0.266", "H 1.967 -1.859 -1.424", "H 3.637 1.169 -1.061", "H 4.473 -0.946 -1.906", "H 4.103 -0.650 0.452", "H -1.435 -0.157 0.426", "H -1.333 -1.885 2.459", "H 0.985 -1.210 2.477", "H 0.304 -3.028 1.082", "H -0.045 -2.260 -2.999", "H -2.540 -3.689 -2.687", "H -2.196 -3.131 -0.367", "H -2.757 -1.398 -1.981", "H 2.782 2.352 2.082", "H -0.785 2.424 2.059", "H 1.349 2.061 -1.345", "H -0.425 2.835 3.514", "H -2.245 2.103 0.336", "H 0.272 -3.141 -1.652", "H 1.345 1.826 2.368", "H -1.895 3.628 0.275", "H -3.620 0.401 -0.615", "H -3.997 0.610 0.866"], "the products' complex": ["N 1.680 1.235 0.314", "Si -0.146 0.795 -0.216", "N -0.160 2.061 -1.386", "Si -1.422 2.444 -2.508", "N -0.711 0.983 1.432", "Si -2.348 1.395 1.869", "N -0.686 -1.933 2.021", "Si 0.928 -2.755 1.736", "F -1.769 0.332 -0.698", "O 0.434 -0.744 -0.601", "O 2.830 -1.564 -1.648", "O 3.546 1.072 -1.966", "O -2.626 -2.225 0.013", "H 2.058 0.570 0.995", "H 2.333 1.233 -0.492", "H 0.666 2.651 -1.467", "H -2.692 2.848 -1.853", "H -1.733 1.329 -3.439", "H -0.938 3.593 -3.318", "H -0.031 1.339 2.105", "H -3.239 0.211 1.822", "H -2.933 2.454 1.011", "H -2.306 1.892 3.268", "H -1.080 -2.137 2.948", "H 1.960 -1.707 1.813", "H 1.056 -3.729 2.838", "H 0.851 -3.422 0.427", "H 3.148 1.385 -2.793", "H 1.750 2.163 0.743", "H 1.977 -1.310 -1.220", "H -0.212 -1.319 -1.037", "H 3.349 -1.987 -0.947", "H 3.378 0.098 -1.954", "H -2.412 -2.833 -0.711", "H -0.621 -0.887 1.942", "H -1.415 -2.199 1.309", "H -2.466 -1.331 -0.352"], "intermediate 3": ["N -0.282 1.156 1.268", "Si -0.272 -0.760 0.825", "N 1.326 -0.920 1.434", "Si 2.306 -2.351 1.416", "N -0.406 -0.270 -0.966", "Si -0.688 -1.545 -2.222", "N -1.783 -0.978 1.616", "Si -2.660 -2.464 1.796", "F -0.267 -2.420 0.339", "O -2.132 1.998 -0.951", "O -0.280 3.101 -2.620", "O 1.725 1.423 -1.737", "O 2.412 2.339 0.731", "H -1.056 1.659 0.815", "H -0.385 1.297 2.278", "H 1.774 -0.108 1.854", "H 2.589 -2.841 0.044", "H 3.599 -1.983 2.052", "H 1.717 -3.474 2.188", "H -1.158 0.455 -1.048", "H -1.923 -2.274 -1.887", "H 0.505 -2.404 -2.300", "H -0.862 -0.794 -3.485", "H -2.212 -0.178 2.080", "H -1.884 -3.512 2.507", "H -3.114 -3.032 0.503", "H -3.862 -2.147 2.610", "H 2.104 1.761 -0.889", "H 0.591 1.641 1.004", "H -3.010 1.961 -1.359", "H -1.557 2.495 -1.587", "H 0.502 2.562 -2.352", "H -0.027 4.021 -2.448", "H 2.477 1.150 -2.284", "H 0.453 0.267 -1.241", "H 2.614 3.284 0.811", "H 3.126 1.885 1.205"]}, "run_times": ["search by a learned potential (OrbMol-v2) plus a model of solvation (37 atoms): 1,422 s on 32 vCPUs (AMD EPYC).", "convergence of saddles, with the descents to their ends, by B3LYP-D4 in C-PCM water, in PySCF, 5 runs (37 atoms): 583 to 1,315 s each on 16 vCPUs (AMD EPYC).", "relaxation of the lowest candidates by B3LYP-D4 in C-PCM water, in PySCF, 5 runs (37 atoms): 463 to 863 s each on 16 vCPUs (AMD EPYC).", "vibrations by B3LYP-D4 in C-PCM water, in PySCF, 8 runs (37 atoms): 1,079 to 1,760 s each on 32 vCPUs (AMD EPYC, Intel Xeon).", "def2-TZVPD single points in PySCF, in four functionals in SMD water, and in ωB97M-V also in C-PCM and a vacuum, 9 runs (37 atoms): 724 to 1,115 s each on 8 vCPUs (AMD EPYC, Intel Xeon).", "search by a learned potential (OrbMol-v2) plus a model of solvation, 4 runs (15 to 22 atoms): 206 to 445 s each on 16 vCPUs (AMD EPYC, Intel Xeon).", "relaxation of the lowest candidates by B3LYP-D4 in C-PCM water, in PySCF, 2 runs (17 to 22 atoms): 163 to 413 s each on 8 vCPUs (AMD EPYC).", "vibrations by B3LYP-D4 in C-PCM water, in PySCF, 2 runs (17 to 22 atoms): 304 to 444 s each on 16 vCPUs (AMD EPYC).", "relaxation of the lowest candidates by B3LYP-D4 in C-PCM water, in PySCF, 7 runs (2 to 15 atoms): 12 to 165 s each on 4 vCPUs (AMD EPYC, Intel Xeon).", "vibrations by B3LYP-D4 in C-PCM water, in PySCF, 3 runs (2 to 15 atoms): 7 to 311 s each on 4 vCPUs (AMD EPYC).", "search by a learned potential (OrbMol-v2) plus a model of solvation, 2 runs (2 to 7 atoms): 11 to 22 s each on 4 vCPUs (AMD EPYC).", "def2-TZVPD single points in PySCF, in four functionals in SMD water, and in ωB97M-V also in C-PCM and a vacuum, 5 runs (2 to 22 atoms): 11 to 417 s each on 4 vCPUs (AMD EPYC)."]}